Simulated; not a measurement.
{"formula": "Pt3Ga2Bi", "space_group": "Cmcm", "property": "relaxed structure and formation energy", "method": {"name": "r²SCAN", "program": "dft", "known_error": "On alloys and other crystals with few anions or none in our tests, it missed measured formation enthalpies by 0.05 eV per atom and volumes by 1.5% on average. Its competing phases and elements may have used any of our builds. Put on one zero, their energies agreed within 0.13 meV per atom in nine of ten, but about one magnetic run in fifty ended in another state."}, "notes": ["The values with spin–orbit coupling rest on a further run, with no atom moved. All the others leave it out. In our tests on four compounds of Pb, formation energies lay 0.12 eV per atom below measured enthalpies on average without the coupling, and 0.03 below with it.", "The hull is built from a list of measured and predicted phases of these elements, in the same method. Most of those were relaxed by a learned potential and then loosely by DFT, which in a few left the potential's cell as it was.", "In our tests the cohesive energies of 22 transition metals missed by 0.4 eV per atom on average, and a compound carries its elements' errors in proportion.", "Without spin–orbit coupling, which lowers free atoms of Tl, Pb, Bi and Po, the cohesive energy is too high.", "The states at the Fermi level are averaged over about 0.1 eV.", "A label such as Pt1 counts that element's sites, in the structure's order.", "The formation energy is relative to fcc Pt, α-Ga and rhombohedral Bi.", "Our list of phases has no other structure of this formula, so none was compared."], "structure": {"cell": {"a": 11.781, "b": 6.929, "c": 5.503}, "sites": [["Pt", "4a", 0, 0, 0], ["Pt", "8e", 0.3081, 0, 0], ["Ga", "8g", 0.1604, 0.1787, 0.25], ["Bi", "4c", 0, 0.6582, 0.25]], "relaxed_in": "r²SCAN", "before_relaxation": {"source": "a guess, made by putting other elements into a known structure and scaling its cell", "space_group": "Cmcm", "cell": {"a": 11.719, "b": 7.088, "c": 5.577}, "sites": [["Pt", "4a", 0, 0, 0], ["Pt", "8e", 0.3206, 0, 0], ["Ga", "8g", 0.164, 0.1776, 0.25], ["Bi", "4c", 0, 0.6698, 0.25]]}}, "values": {"formation_energy_eV_per_atom": -0.513, "energy_above_hull_meV_per_atom": 55, "cohesive_energy_eV_per_atom": 4.68, "band_gap_eV": 0.0, "states_at_fermi_level_per_eV_per_atom": 0.37, "unenhanced_sommerfeld_coefficient_mJ_per_K2_per_mol_of_atoms": 0.86, "density_g_per_cm3": 13.8, "volume_Å3_per_atom": 18.72, "magnetic_order": "none", "formation_energy_with_spin_orbit_eV_per_atom": -0.451, "band_gap_with_spin_orbit_eV": 0.0, "states_at_fermi_level_with_spin_orbit_per_eV_per_atom": 0.39, "dimensions_of_bonding": 3, "is_polar": false, "nearest_neighbours_Å": {"Pt–Ga": 2.54, "Pt–Bi": 2.74}, "neighbours": {"Pt1": "4 Ga at 2.65 Å, 2 Bi at 2.74 Å and 2 Pt at 2.75 Å", "Pt2": "4 Ga (2 at 2.54 and 2 at 2.64 Å), 2 Pt at 2.75 Å and 2 Bi at 2.86 Å", "Ga": "6 Pt (2 at 2.54, 2 at 2.64 and 2 at 2.65 Å) [distorted trigonal prism]", "Bi": "6 Pt (2 at 2.74 and 4 at 2.86 Å)"}, "shortest_distances_of_other_pairs_Å": {"Bi–Bi": 3.52, "Ga–Bi": 3.52, "Ga–Ga": 3.61}, "lowest_mixture_of_other_formulas": [{"formula": "Pt3Ga2", "space_group": "P6_3/mmc", "share_of_atoms": 0.417, "formation_energy_eV_per_atom": -0.632, "structure_is_by_analogy": true}, {"formula": "PtGa", "space_group": "P6_3/mmc", "share_of_atoms": 0.333, "formation_energy_eV_per_atom": -0.708, "structure_is_from": "Alexandria"}, {"formula": "PtBi2", "space_group": "Pbca", "share_of_atoms": 0.25, "formation_energy_eV_per_atom": -0.276, "structure_is_from": "the Materials Project"}], "energy_above_that_mixture_meV_per_atom": 55}, "notes_on_the_results": {"notes": ["DFT reaches this structure both by itself and after a learned potential has taken the relaxation's first steps. No distortion of lower symmetry was looked for, except any that an order of spins or orbitals brings, so the crystal may be unstable against one.", "No lower state came from starting with parallel spins."]}, "run_times": {"relaxation_and_ground_state": ["The learned potential PET-MAD, first guess at the structure, which DFT may not use (12 atoms): 12 s on 4 vCPUs (Intel Xeon).", "r²SCAN single point, 5 runs (12 atoms): from 16 s (175 k-points, light settings) to 29 s (175 k-points, spin-polarised, light settings) on 4 vCPUs (Intel Xeon), summing to 2.1 min.", "r²SCAN single point (12 atoms, 420 k-points): 9 s on 16 vCPUs (AMD EPYC).", "r²SCAN relaxation, 2 runs (12 atoms, 5 steps): 15 s (160 k-points) and 16 s (420 k-points) on 16 vCPUs (AMD EPYC).", "r²SCAN relaxation (12 atoms, 72 k-points, 6 steps): 25 s on 4 vCPUs (Intel Xeon).", "r²SCAN single point with band energies (12 atoms, 192 k-points, bands at 185 k-points): 19 s on 16 vCPUs (AMD EPYC).", "r²SCAN single point with density of states (12 atoms, 90 k-points, 720-point k-mesh for the density of states): 12 s on 16 vCPUs (Intel Xeon).", "r²SCAN+SOC single point with density of states (12 atoms, 90 k-points, 720-point k-mesh for the density of states): 34 s on 16 vCPUs (AMD EPYC).", "Together these used 39 vCPU-minutes."]}}